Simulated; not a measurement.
{"formula": "Tl2MgNp3O12", "space_group": "C2/m", "property": "band gap", "method": {"name": "HSE06, without phonons or spin–orbit coupling", "program": "dft", "known_error": "We have no test on such magnets, and in our tests on four magnetic dioxides of actinides HSE06 missed the measured gap by 0.3 eV on average."}, "notes": ["The least direct gap is taken within one spin.", "Spin–orbit coupling, which is left out, may narrow this gap.", "In our tests on 202 insulators with thallium, it took 0.15 eV off the gap in the median, and up to 1.0.", "HSE06 with spin–orbit coupling isn't set up here for magnets.", "Coordinates of k are in the reciprocal axes of the conventional cell.", "The remaining notes are on the crystal's structure and ground state.", "A partly filled 5f shell has several states in r²SCAN, and a calculation can end in one that is up to 0.1 eV per atom above the lowest, with another gap and another ranking of the magnetic orders. An order of the 5f electrons can distort a crystal far more here than it really does: in our tests it strained a cubic one by 3.5%.", "The ground state's moments on neptunium are the spins alone, without the orbital moments that spin–orbit coupling brings. The real moments on neptunium, and their order, may be quite different, or they may vanish.", "r²SCAN puts the filled 5f levels of neptunium too high and the empty ones too low, so the real gap may be much wider than r²SCAN's, as it was by 1.5 to 2 eV in our tests of three dioxides.", "The ground state's two gaps alone don't show whether spin–orbit coupling has inverted the bands.", "r²SCAN can choose the wrong magnetic order, or give one to a crystal that really has none."], "caution": "The crystal's structure or ground state is in some doubt; see the notes after the results.", "structure": {"cell": {"a": 12.568, "b": 7.922, "c": 7.373, "beta": 120.57}, "sites": [["Tl", "4i", 0.3278, 0, 0.4904], ["Mg", "2a", 0, 0, 0], ["Np", "2c", 0, 0, 0.5], ["Np", "4e", 0.25, 0.25, 0], ["O", "4i", 0.0616, 0, 0.3166], ["O", "4i", 0.3168, 0, 0.0755], ["O", "8j", 0.1303, 0.1851, 0.0613], ["O", "8j", 0.1326, 0.196, 0.6836]], "relaxed_in": "r²SCAN", "starting_structure": "a calculated one from the Alexandria database"}, "values": {"band_gap_eV": 2.54, "gap_type": "between opposite spins", "valence_top_at": "Γ", "conduction_bottom_at": "zone-boundary point k = (1, 0, −0.5)", "least_direct_gap_eV": 2.6, "least_direct_gap_at": "Γ", "band_gap_with_spin_orbit_eV": null}, "ground_state": {"method": "r²SCAN", "program": "dft", "energy_above_hull_meV_per_atom": 65, "band_gap_eV": 0.62, "band_gap_with_spin_orbit_eV": 0.4, "magnetic_order": "ferromagnetic", "kind_of_order_is_decided_in_this_method": false}, "notes_on_the_results": {"notes": ["The valence top is in the minority spin, and the conduction bottom in the other.", "The remaining notes are on the crystal's structure and ground state.", "The crystal's relaxation moved far from the starting structure.", "The crystal's relaxation began in space group R-3m with 18 atoms in the primitive cell, and didn't keep that symmetry.", "The magnetic order is undecided, since the orders that were compared may have ended in different structures or states."]}, "run_times": {"this_property": ["HSE06 single point with band energies, 2 runs (18 atoms, 3×3×3 k-mesh, bands at 5 k-points, spin-polarised): 4.5 to 7.1 min each on 16 vCPUs (Intel Xeon).", "PBEsol+U single point, 2 runs (18 atoms, 2×2×2 k-mesh, spin-polarised): 15 to 18 s each on 4 vCPUs (AMD EPYC).", "PBEsol+U search for the lowest filling of the orbitals (18 atoms, 2×2×2 k-mesh, spin-polarised, light settings): 37 s on 4 vCPUs (AMD EPYC).", "Together these used 3.2 vCPU-hours."]}}